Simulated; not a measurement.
{"material": "amorphous SiO₂/largely crystalline HfO₂ with an oxide layer of 50% Mg and 50% Sc", "family": "dipole layers between amorphous silica and largely crystalline hafnia", "design": {"dopant": "Sc", "codopant": "Mg", "share": 50}, "added_cations_1e14_per_cm2": {"Mg": 3.63, "Sc": 3.63}, "method": "Learned potentials made this structure. NEP89 quenched the two films, and PET-MAD relaxed them, and then, with every mass set to 25 u, melted the middle of the stack at 5000 K, held it at 3200 K for 4.5 ps, cooled it to 1400 K in 9 ps and then to 100 K, and relaxed it. r²SCAN at 500 eV (PAW, Γ point, dipole correction) then relaxed it for up to 12 steps, towards 0.12 eV/Å. Atoms tagged 0 stayed where the potentials put them, and those tagged 2 moved as one body. The undoped stacks' and crystalline oxides' values were calculated beforehand in the DFT code, with the same PAW files. A threshold shift is the vacuum step of a blank, which is the same stack with a layer of HfO₂, less this stack's.", "check_against_measurements": "This method missed its check: for six elements, differences between mean shifts were 0.32 V off, where 0.25 was allowed and predicting no change gives 0.44. That supports a large change's direction, and not its size. The other quantities are unchecked. Measured with Sc alone, in other stacks: −0.05 V for a whole film of its oxide, with fixed charge taken out (Adachi et al., ECS Transactions 11(4), 157, 2007).", "limits": "There is no silicon channel, gate metal or fixed charge, and the layer was put at the interface by hand. The potentials have no explicit long-range electrostatics. PET-MAD's energies favour large dipoles more than r²SCAN's do, so it probably exaggerates differences between layers. The slab's free faces can set its gap. The melt's height is fixed by an assumed volume for each oxide, which the added thickness mostly repeats.", "note": "This is one small glass. Its step scatters from glass to glass by 0.6 to 1.2 V, depending on the layer, so only the mean of many is a prediction. A state's shares are as the DFT code divides it among the atoms, and another division would give other shares.", "zero_of_the_shifts": "The blank only adds HfO₂ to HfO₂, which should shift nothing, yet its vacuum step lies 0.26 ± 0.05 V from that of the stack with no layer, for an unknown cause. So the zero of these shifts is unsure by about that much, and those from the blank were mostly more negative than the measured ones.", "threshold_shift_of_all_cells_V": {"mean": -0.277, "standard_error": 0.072, "cells": 128, "mean_from_the_stack_with_no_layer": -0.012}, "r2SCAN": {"vacuum_step_hafnia_less_silica_eV": -0.287, "slab_gap_eV": 4.388, "highest_filled_state_shares": {"Si": 0.0, "O": 0.95, "Hf": 0.05, "Sc": 0.0, "Mg": 0.0}, "lowest_empty_state_shares": {"Si": 0.12, "O": 0.59, "Hf": 0.13, "Sc": 0.12, "Mg": 0.03}, "threshold_shift_V": -1.132, "largest_force_left_eV_per_angstrom": 0.119, "dopants": {"Mg": {"effective_coordination_number": 4.61, "oxygen_bond_angstrom": 2.023, "share_of_its_oxygens_on_Si": 0.61, "share_of_its_oxygens_on_Hf": 0.56}, "Sc": {"effective_coordination_number": 4.56, "oxygen_bond_angstrom": 2.06, "share_of_its_oxygens_on_Si": 0.39, "share_of_its_oxygens_on_Hf": 0.67}}, "Si_O_Si_bridges": 42, "oxygens_on_one_Si": 12, "O_O_bonds": 0}, "structure_from_the_learned_potentials": {"cell_angstrom": [10.5, 10.5, 28.0], "elements": "Si O O Si Si Si Si O O Si Si O Si O O O O O O Si O O Si O O O O Si O Si O Si O O O O O O Si O O O Si O Si O Si Si O Si O Si Si O O Si O O O O O O O Si O Si O O O O O O O O O Hf Hf Hf O O O Hf O Hf O Hf O Hf Hf Hf O O O Hf O O Hf Hf O O Hf Hf O O O Hf O O Hf O O Hf O O O O O Hf Hf O O Hf O O Hf O O Hf Hf O O O O O O O O O O O Hf O O O O Sc Sc Sc O O Mg O Sc Mg O O O O O Mg Mg O", "tags": "000110000011010101110110011001011111011101001111100011011110010010101010121212222212222122112112112121211122111211212122112212222111211211211122111111111111111111", "positions_angstrom": [[0.76, 0.581, 5.728], [4.452, 4.374, 7.894], [8.65, 3.185, 6.617], [3.352, 3.518, 12.021], [9.855, 4.901, 10.309], [4.683, 7.5, 6.427], [5.706, 1.906, 5.82], [0.191, 9.733, 6.435], [2.17, 0.05, 5.075], [8.631, 1.666, 6.028], [6.201, 7.076, 10.402], [4.612, 7.046, 10.127], [9.533, 9.768, 7.577], [0.352, 3.835, 10.981], [4.379, 6.017, 5.815], [8.362, 5.426, 13.666], [1.183, 1.844, 6.653], [10.459, 1.135, 11.218], [8.458, 4.708, 11.079], [7.201, 8.55, 14.347], [5.341, 3.475, 5.556], [5.905, 10.186, 9.021], [1.692, 6.812, 14.242], [3.704, 10.429, 7.33], [3.813, 7.754, 7.783], [3.192, 10.415, 11.982], [1.296, 7.264, 12.69], [9.352, 4.511, 7.221], [2.787, 3.875, 5.917], [0.414, 2.556, 11.94], [4.206, 8.718, 5.437], [7.51, 5.062, 12.321], [10.292, 10.047, 8.974], [6.049, 4.983, 15.517], [6.586, 3.877, 12.92], [5.834, 0.457, 11.488], [7.197, 1.58, 5.278], [6.653, 8.528, 10.91], [3.2, 4.359, 8.97], [6.45, 6.117, 11.678], [8.646, 0.603, 7.27], [3.544, 4.004, 10.485], [1.56, 3.396, 6.865], [2.054, 3.38, 8.41], [3.27, 7.23, 9.239], [3.282, 6.983, 14.457], [0.864, 7.624, 11.158], [4.225, 0.85, 11.254], [2.133, 7.98, 10.154], [7.62, 7.162, 7.576], [9.89, 1.242, 5.035], [4.726, 0.668, 8.361], [6.71, 10.044, 10.438], [2.029, 2.502, 12.208], [8.622, 8.436, 7.573], [9.868, 10.281, 10.511], [7.096, 6.754, 9.075], [3.95, 1.192, 9.68], [7.588, 1.95, 14.223], [9.582, 4.357, 8.817], [0.354, 4.46, 6.586], [10.483, 6.393, 10.503], [4.675, 0.869, 5.101], [4.265, 4.461, 6.27], [8.249, 0.024, 10.509], [3.661, 10.243, 5.705], [2.544, 5.826, 8.935], [8.454, 5.859, 6.992], [10.403, 8.946, 11.258], [5.608, 1.663, 7.437], [3.62, 4.594, 13.109], [6.298, 7.531, 6.689], [2.122, 6.181, 18.04], [6.535, 1.52, 22.963], [2.484, 8.756, 18.516], [5.096, 1.519, 21.437], [3.652, 1.381, 16.089], [10.352, 5.015, 21.433], [6.209, 10.268, 21.15], [8.979, 5.013, 22.901], [3.683, 6.775, 20.958], [10.347, 1.519, 21.434], [5.252, 1.414, 14.917], [5.094, 8.52, 21.443], [3.681, 10.272, 20.955], [7.682, 10.268, 22.535], [8.941, 3.259, 20.95], [0.903, 7.694, 17.756], [7.685, 6.767, 22.535], [7.685, 3.264, 22.533], [6.484, 9.281, 15.693], [9.674, 6.684, 17.238], [3.723, 8.524, 22.915], [7.594, 3.83, 14.881], [8.914, 0.472, 15.676], [8.935, 6.769, 20.951], [3.66, 10.308, 18.855], [6.975, 0.919, 16.041], [1.283, 8.52, 22.962], [10.174, 5.043, 19.355], [2.432, 6.769, 22.54], [9.691, 3.438, 18.32], [6.218, 3.267, 21.142], [9.877, 1.538, 19.135], [8.545, 7.813, 14.987], [3.397, 3.068, 18.804], [0.968, 3.267, 21.142], [6.54, 5.015, 22.963], [9.177, 10.104, 18.762], [0.296, 10.273, 13.804], [10.324, 8.362, 19.368], [2.434, 3.267, 22.536], [4.575, 7.635, 16.955], [7.886, 8.425, 18.968], [0.961, 6.769, 21.149], [10.438, 9.552, 17.201], [0.959, 10.27, 21.149], [8.546, 6.46, 18.846], [2.43, 10.27, 22.539], [8.975, 8.519, 22.906], [4.818, 10.416, 17.204], [9.937, 9.309, 15.286], [3.725, 1.52, 22.911], [3.69, 3.266, 20.954], [6.066, 4.568, 17.51], [6.21, 6.77, 21.152], [1.288, 5.016, 22.962], [10.346, 8.52, 21.435], [5.101, 5.016, 21.438], [7.854, 4.486, 18.484], [4.324, 3.209, 17.084], [5.008, 8.671, 19.334], [8.931, 10.27, 20.948], [4.679, 4.892, 19.076], [7.429, 0.059, 17.867], [6.535, 8.518, 22.965], [2.609, 1.325, 17.975], [6.705, 6.573, 17.83], [1.282, 1.522, 22.964], [3.108, 10.123, 15.031], [6.283, 8.645, 17.76], [0.919, 3.421, 17.339], [3.728, 5.018, 22.907], [8.975, 1.514, 22.908], [5.894, 7.653, 13.971], [2.092, 0.519, 13.583], [4.369, 8.541, 15.259], [0.743, 3.524, 15.354], [10.201, 2.598, 13.377], [7.861, 9.728, 13.482], [6.003, 1.949, 13.144], [9.308, 4.11, 15.92], [3.733, 6.93, 18.717], [4.889, 5.803, 13.97], [0.931, 7.789, 15.388], [4.419, 2.262, 12.081], [2.165, 2.091, 14.954], [4.68, 1.65, 19.389], [0.942, 5.407, 14.603], [9.561, 6.095, 15.297], [9.093, 0.9, 13.651], [7.042, 2.83, 16.701]]}, "structure_after_r2SCAN": {"cell_angstrom": [10.5, 10.5, 28.0], "elements": "Si O O Si Si Si Si O O Si Si O Si O O O O O O Si O O Si O O O O Si O Si O Si O O O O O O Si O O O Si O Si O Si Si O Si O Si Si O O Si O O O O O O O Si O Si O O O O O O O O O Hf Hf Hf O O O Hf O Hf O Hf O Hf Hf Hf O O O Hf O O Hf Hf O O Hf Hf O O O Hf O O Hf O O Hf O O O O O Hf Hf O O Hf O O Hf O O Hf Hf O O O O O O O O O O O Hf O O O O Sc Sc Sc O O Mg O Sc Mg O O O O O Mg Mg O", "tags": "000110000011010101110110011001011111011101001111100011011110010010101010121212222212222122112112112121211122111211212122112212222111211211211122111111111111111111", "positions_angstrom": [[0.76, 0.581, 5.728], [4.452, 4.374, 7.894], [8.65, 3.185, 6.617], [3.384, 3.496, 11.992], [9.872, 4.927, 10.288], [4.683, 7.5, 6.427], [5.706, 1.906, 5.82], [0.191, 9.733, 6.435], [2.17, 0.05, 5.075], [8.631, 1.666, 6.028], [6.197, 7.074, 10.381], [4.605, 7.067, 10.124], [9.533, 9.768, 7.577], [0.412, 3.906, 10.967], [4.379, 6.017, 5.815], [8.408, 5.39, 13.58], [1.183, 1.844, 6.653], [10.44, 1.186, 11.134], [8.476, 4.678, 11.027], [7.259, 8.508, 14.188], [5.341, 3.475, 5.556], [5.888, 10.163, 9.0], [1.742, 6.8, 14.131], [3.704, 10.429, 7.33], [3.813, 7.754, 7.783], [3.227, 10.363, 11.897], [1.308, 7.252, 12.595], [9.352, 4.511, 7.221], [2.787, 3.875, 5.917], [0.449, 2.587, 11.872], [4.206, 8.718, 5.437], [7.527, 5.039, 12.258], [10.326, 10.059, 8.942], [6.114, 4.936, 15.409], [6.62, 3.842, 12.839], [5.862, 0.457, 11.441], [7.197, 1.58, 5.278], [6.678, 8.517, 10.878], [3.206, 4.358, 8.97], [6.464, 6.08, 11.611], [8.646, 0.603, 7.27], [3.595, 4.012, 10.469], [1.56, 3.396, 6.865], [2.054, 3.38, 8.41], [3.266, 7.236, 9.23], [3.327, 6.992, 14.312], [0.85, 7.649, 11.092], [4.249, 0.838, 11.22], [2.112, 8.009, 10.088], [7.62, 7.162, 7.576], [9.89, 1.242, 5.035], [4.726, 0.668, 8.361], [6.724, 10.031, 10.403], [2.064, 2.468, 12.088], [8.622, 8.436, 7.573], [9.876, 10.304, 10.466], [7.084, 6.746, 9.053], [3.964, 1.227, 9.66], [7.652, 1.917, 14.097], [9.582, 4.357, 8.817], [0.354, 4.46, 6.586], [10.445, 6.442, 10.428], [4.675, 0.869, 5.101], [4.265, 4.461, 6.27], [8.257, 0.023, 10.418], [3.661, 10.243, 5.705], [2.549, 5.824, 8.937], [8.454, 5.859, 6.992], [10.4, 8.972, 11.214], [5.608, 1.663, 7.437], [3.641, 4.552, 13.099], [6.298, 7.531, 6.689], [2.183, 6.127, 17.781], [6.577, 1.441, 22.788], [2.525, 8.682, 18.359], [5.139, 1.44, 21.262], [3.713, 1.333, 15.956], [10.394, 4.935, 21.258], [6.251, 10.189, 20.975], [9.022, 4.934, 22.726], [3.725, 6.695, 20.782], [10.389, 1.439, 21.259], [5.313, 1.337, 14.779], [5.136, 8.441, 21.268], [3.723, 10.193, 20.779], [7.724, 10.188, 22.36], [8.983, 3.18, 20.774], [0.951, 7.644, 17.573], [7.727, 6.687, 22.36], [7.728, 3.184, 22.358], [6.55, 9.231, 15.536], [9.709, 6.638, 17.07], [3.766, 8.445, 22.74], [7.666, 3.771, 14.79], [8.966, 0.436, 15.547], [8.977, 6.69, 20.775], [3.71, 10.23, 18.691], [7.024, 0.854, 15.917], [1.325, 8.44, 22.787], [10.231, 4.988, 19.183], [2.474, 6.69, 22.364], [9.74, 3.365, 18.197], [6.26, 3.188, 20.966], [9.936, 1.452, 18.982], [8.598, 7.77, 14.826], [3.432, 2.991, 18.654], [1.01, 3.187, 20.967], [6.583, 4.936, 22.788], [9.22, 10.027, 18.607], [0.335, 10.268, 13.683], [10.369, 8.273, 19.194], [2.476, 3.187, 22.361], [4.642, 7.571, 16.771], [7.938, 8.358, 18.797], [1.003, 6.689, 20.974], [10.475, 9.499, 17.042], [1.001, 10.19, 20.973], [8.601, 6.4, 18.688], [2.472, 10.191, 22.364], [9.018, 8.439, 22.73], [4.868, 10.338, 17.031], [9.969, 9.271, 15.137], [3.767, 1.44, 22.736], [3.732, 3.186, 20.778], [6.115, 4.505, 17.393], [6.252, 6.69, 20.976], [1.33, 4.937, 22.787], [10.388, 8.44, 21.26], [5.143, 4.937, 21.263], [7.913, 4.422, 18.333], [4.369, 3.144, 16.934], [5.056, 8.601, 19.159], [8.974, 10.19, 20.773], [4.706, 4.81, 18.928], [7.47, -0.005, 17.726], [6.578, 8.439, 22.79], [2.663, 1.246, 17.817], [6.736, 6.499, 17.709], [1.325, 1.443, 22.788], [3.131, 10.089, 14.908], [6.336, 8.572, 17.601], [1.001, 3.343, 17.256], [3.771, 4.938, 22.732], [9.017, 1.434, 22.733], [5.953, 7.612, 13.818], [2.124, 0.506, 13.483], [4.434, 8.545, 15.106], [0.849, 3.513, 15.285], [10.266, 2.604, 13.317], [7.921, 9.698, 13.334], [6.06, 1.928, 13.051], [9.395, 4.042, 15.816], [3.771, 6.863, 18.53], [4.917, 5.774, 13.942], [0.986, 7.781, 15.259], [4.438, 2.236, 12.059], [2.246, 2.082, 14.82], [4.729, 1.568, 19.214], [1.006, 5.392, 14.488], [9.604, 6.042, 15.166], [9.164, 0.894, 13.547], [7.095, 2.768, 16.571]]}, "run_times": ["melt and quench of 2 cells with the learned potential PET-MAD, 64 runs (162 atoms): 2,001 to 4,975 s each on 4 vCPUs (AMD EPYC, Intel Xeon).", "r²SCAN relaxation, 128 runs (162 atoms): 108 to 693 s each on 16 vCPUs (AMD EPYC, Intel Xeon).", "HSE06 single point, 4 runs (162 atoms): 415 to 692 s each on 16 vCPUs (AMD EPYC)."]}